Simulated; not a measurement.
{"film": "porous organosilicate glass (SiCOH) with two methyl groups to three Si", "gas": "CH₃OH", "bond": "Si–O", "reaction": "Si–O + CH₃OH → Si–OCH₃ + H–O", "method": "Plane-wave PAW DFT in VASP 6.6.1, at Γ, in fixed periodic cells with one molecule and no spin. The learned potential PET-MAD, with D3(BJ), proposed paths from each bond's roomiest sides, chose the bonds that DFT repeats, and chose the optimiser's steps. r²SCAN+rVV10 converged every minimum and saddle on its own forces at 400 eV, and relaxed down both sides of each saddle. Vibrations, and the energies that an outcome or a doubt quotes, are also at those settings. The other energies are single points at those structures, at 600 eV and with harder PAW datasets for most non-metals, in r²SCAN+rVV10, r²SCAN, rev-vdW-DF2 and PBE0-D3(BJ), of which the last three may prefer other structures. The top and the products were also tried as a triplet and with opposed spins, in r²SCAN+rVV10.", "cells": "The film is modelled by 5 periodic cells, with no surface, which were chosen from 12 for a low energy and a wide gap. Each was built from chosen groups, with no dangling bond, by Wooten, Winer and Weaire's bond switching on our own rough springs, at a chosen 1.12 g/cm³ and around a pore about 1 nm wide, so its chemistry is assumed, and a deposited film has more defects. The learned potential PET-MAD-S 1.6 then relaxed each, with or without a brief anneal, and kept whichever of 50 or more local disturbances lowered it, and r²SCAN+rVV10 relaxed it to zero stress. This record uses 3 of them, with their atoms relaxed again in VASP.", "atoms_in_a_cell": {"Si": 27, "C": 18, "O": 45, "H": 54}, "check_against_measurements": "These reactions missed our check against the literature, which is thin, and covers only H₂O and H₂ at Si–O, Ge–O, Si–Si and Si–N. With zero-point energies, r²SCAN+rVV10's lowest energies of reaction were 0.5 to 1.6 eV under four measured enthalpies, in silica, a sodium silicate and amorphous silicon, with one sign right. That mean error of 1.1 eV, or 530% of their size, misses both our first mark of 35% and the looser 0.3 eV that replaced it. Looking afterwards, we found each measured value between our lowest and typical ones, so these quickly made cells' most strained bonds are probably weaker than those that such measurements see. Only two of three measured orders were right, as H₂ came out harder to free from silicon than from its nitride. Two barriers met their mark of 25% on average, which says little: H₂'s release from silicon was 36% too high, and SiO₂'s typical barrier for H₂O matched a value that a model only extrapolates from the growth of cracks.", "known_errors": "In 14 such reactions of small molecules, all four functionals put the top too low against CCSD(T), by 0.16 to 0.23 eV on average (12 to 18%). So their agreement doesn't bound the error, and a rate may be 10³ to 10⁴ times too high at 25 °C, though tunnelling would raise the true one. Their energies of reaction were 0.03 to 0.05 eV off (4 to 8%). At 26 bonds in films, none of them a sulphide or selenide, our second DFT code agreed in r²SCAN+rVV10 to about 0.01 eV (1 to 2%). So did a 2×2×2 mesh, but for In₂O₃ and silicon's Si–Si, where it was 0.05 to 0.08 eV higher (3 to 13%). The search can miss the molecule's lowest pose near a bond, which leaves a barrier too low. The rest is by the learned potential. In a cell twice as wide, tops moved by 0.05 eV on average (3%) and products by 0.08 eV (13%), mostly down. The choice of random bonds leaves a typical value unsure by about 0.2 eV (11% of a top, and 27% of an energy of reaction), and a lowest value depends on these cells' few most strained bonds. In eight cases of silicon's compounds with no metal, a search with twice the effort moved no lowest or median top or energy of reaction by over 0.07 eV (7% of their mean size).", "definitions": "The molecule H–Y splits across one of the film's bonds M–X, to give M–Y and X–H. Here M is Si, X is O, and Y is the molecule's O. Energies over the free gas include the strain of making room in a cell of fixed volume, which a surface would spare, and which can outweigh the bonds' own energies in a dense film or for a large molecule. The molecule reacts alone, inside the film. A second molecule, a surface, a charge or a radical can lower the barrier greatly. Other reactions, as where H goes to an atom that isn't bonded to M, weren't searched, and may be easier or end lower. These products too may lie lower once they have moved further apart. The top is the path's highest saddle, and the barrier counts from the lowest minimum found before it, which is usually the intact molecule near the bond or bound to M. Its way through the film to that minimum isn't included, and may be the slower step. The potential also proposed other forms of the molecule and of the products near the path's two ends, and the ways between those and the path weren't followed. The energy of reaction is that of the products' lowest form found. Where the film relaxed lower once the gas was taken away, energies count from that. Rates are for one bond, by harmonic transition-state theory, with no tunnelling or back reaction. Only the molecule, M, X and X's own H vibrate, none more softly than 60 cm⁻¹. A prefactor goes with the barrier as given, and so holds the zero-point term. The rate at 1 bar is the rate once there times the chance that a molecule is there, in equilibrium with an ideal gas, and free energies have each gas at 1 bar. The film needn't last at these temperatures.", "search": "The cells have 270 such bonds. The potential searched 24 at random, and 24 more whose tops or products were their cell's lowest in a quicker look at the rest. At the random ones it found a saddle at 24. Those counts aren't DFT's. At each bond with a barrier the potential then tried eight more poses of the intact molecule, and any in which the film had moved far or settled was passed over. DFT relaxed the lowest if it looked likely to add at least 0.08 eV and a tenth to the barrier, beyond any lasting change of the film at the path's start. ", "summary_eV": {"the lowest top over the free gas": {"r²SCAN+rVV10": 0.73, "r²SCAN": 1.02, "rev-vdW-DF2": 0.69, "PBE0-D3(BJ)": 0.84}, "the barrier at the bond with the lowest top": {"r²SCAN+rVV10": 1.25, "r²SCAN": 1.29, "rev-vdW-DF2": 1.12, "PBE0-D3(BJ)": 1.31}, "the lowest energy of reaction": {"r²SCAN+rVV10": -0.44, "r²SCAN": -0.25, "rev-vdW-DF2": -0.45, "PBE0-D3(BJ)": -0.45}, "a typical top over the free gas": {"r²SCAN+rVV10": 1.32, "r²SCAN": 1.6, "rev-vdW-DF2": 1.31, "PBE0-D3(BJ)": 1.41, "note": "It's over 3 bonds."}, "a typical barrier": {"r²SCAN+rVV10": 1.77, "r²SCAN": 1.82, "rev-vdW-DF2": 1.72, "PBE0-D3(BJ)": 1.83, "note": "It's over 3 bonds."}, "a typical energy of reaction": {"r²SCAN+rVV10": 0.08, "r²SCAN": 0.31, "rev-vdW-DF2": 0.16, "PBE0-D3(BJ)": 0.15, "note": "It's over 3 bonds."}}, "methods_agree_on": {"the sign of the lowest energy of reaction": true, "the sign of a typical energy of reaction": true, "the order of the bonds' tops": true, "the order of their energies of reaction": true}, "bonds": [{"cell": 1, "atoms_M_and_X": [19, 46], "chosen_for": "a low top", "outcome": "The path has one saddle. The barrier counts from another minimum of the molecule's, which lies 0.16 eV under the path's start.", "over_the_free_gas_and_the_bare_film_eV": {"before the top": {"r²SCAN+rVV10": -0.51, "r²SCAN": -0.27, "rev-vdW-DF2": -0.43, "PBE0-D3(BJ)": -0.47}, "top": {"r²SCAN+rVV10": 0.73, "r²SCAN": 1.02, "rev-vdW-DF2": 0.69, "PBE0-D3(BJ)": 0.84}, "products": {"r²SCAN+rVV10": -0.27, "r²SCAN": -0.02, "rev-vdW-DF2": -0.23, "PBE0-D3(BJ)": -0.19}}, "barrier_eV": {"r²SCAN+rVV10": 1.25, "r²SCAN": 1.29, "rev-vdW-DF2": 1.12, "PBE0-D3(BJ)": 1.31}, "r²SCAN+rVV10": {"zero-point_energies_to_add_eV": {"before the top": 0.04, "top": -0.04, "products": 0.06}, "top's_imaginary_wavenumber_with_the_rest_of_the_film_held_per_cm": 722, "bare_film": {"M's_neighbours_Å": "O 1.61, O 1.61, O 1.61, O 1.62", "X's_neighbours_Å": "Si 1.61, Si 1.61", "angles_at_X_from_M_degrees": [148], "distances_Å": {"M–X": 1.61}, "Bader_charges": {"M": 3.27, "X": -1.64}, "gap_at_Γ_eV": {"r²SCAN+rVV10": 6.24, "PBE0-D3(BJ)": 7.77}}, "before the top": {"distances_Å": {"M–X": 1.62, "M–Y": 5.51, "Y–H": 0.97, "X–H": 5.46}, "Bader_charges": {"M": 3.27, "X": -1.64, "Y": -1.19, "H": 0.62}, "Y's_neighbours_Å": "H 0.97, C 1.43", "gap_at_Γ_eV": {"r²SCAN+rVV10": 4.96, "PBE0-D3(BJ)": 6.65}}, "top": {"distances_Å": {"M–X": 1.98, "M–Y": 1.78, "Y–H": 1.14, "X–H": 1.29}, "Bader_charges": {"M": 3.27, "X": -1.55, "Y": -1.34, "H": 0.66}, "gap_at_Γ_eV": {"r²SCAN+rVV10": 6.04, "PBE0-D3(BJ)": 7.6}}, "products": {"distances_Å": {"M–X": 3.0, "M–Y": 1.65, "Y–H": 1.77, "X–H": 0.98}, "Bader_charges": {"M": 3.26, "X": -1.48, "Y": -1.39, "H": 0.66}, "Y's_neighbours_Å": "C 1.44, Si 1.65", "gap_at_Γ_eV": {"r²SCAN+rVV10": 6.1, "PBE0-D3(BJ)": 7.69}}, "atoms_about_M_at_the_top_Å": "Si(M) 0.00 0.00 0.00; O -1.21 -1.07 -0.16; O 1.41 -0.54 0.60; O -0.51 0.88 1.31; O(Y) -0.18 1.38 -1.10; O(X) 0.70 -0.48 -1.79; H(H) 0.19 0.69 -1.92; C -1.33 2.25 -1.17; H -2.24 1.67 -1.34; H -1.42 2.80 -0.24; Si 2.05 -1.06 -2.46; H 1.89 2.71 -1.59; H -1.15 2.95 -1.99; O 3.38 -0.64 -1.66; O 1.98 -2.68 -2.60; O 2.19 -0.43 -3.95; O 0.39 1.38 -4.52", "rates": {"25 °C": {"log10_prefactor_per_s": 12.9, "log10_rate_once_there_per_s": -8.1, "log10_rate_at_1_bar_per_s": -8.4, "its_range_over_the_methods": [-12.8, -7.3], "free_energy_of_reaction_eV": 0.3}, "400 °C": {"log10_prefactor_per_s": 12.0, "log10_rate_once_there_per_s": 2.7, "log10_rate_at_1_bar_per_s": -1.3, "its_range_over_the_methods": [-3.4, -1.0], "free_energy_of_reaction_eV": 0.95}, "900 °C": {"log10_prefactor_per_s": 11.7, "log10_rate_once_there_per_s": 6.4, "log10_rate_at_1_bar_per_s": 1.2, "its_range_over_the_methods": [0.0, 1.4], "free_energy_of_reaction_eV": 1.76}}}}, {"cell": 1, "atoms_M_and_X": [20, 90], "chosen_for": "being typical", "outcome": "The path has one saddle.", "over_the_free_gas_and_the_bare_film_eV": {"before the top": {"r²SCAN+rVV10": -0.43, "r²SCAN": -0.2, "rev-vdW-DF2": -0.39, "PBE0-D3(BJ)": -0.41}, "top": {"r²SCAN+rVV10": 1.48, "r²SCAN": 1.72, "rev-vdW-DF2": 1.47, "PBE0-D3(BJ)": 1.56}, "products": {"r²SCAN+rVV10": 0.08, "r²SCAN": 0.28, "rev-vdW-DF2": 0.16, "PBE0-D3(BJ)": 0.14}}, "barrier_eV": {"r²SCAN+rVV10": 1.92, "r²SCAN": 1.92, "rev-vdW-DF2": 1.86, "PBE0-D3(BJ)": 1.97}, "r²SCAN+rVV10": {"zero-point_energies_to_add_eV": {"before the top": 0.04, "top": -0.01, "products": 0.02}, "top's_imaginary_wavenumber_with_the_rest_of_the_film_held_per_cm": 102, "bare_film": {"M's_neighbours_Å": "O 1.62, O 1.63, O 1.63, C 1.84", "X's_neighbours_Å": "Si 1.62, Si 1.62", "angles_at_X_from_M_degrees": [139], "distances_Å": {"M–X": 1.62}, "Bader_charges": {"M": 3.16, "X": -1.64}, "gap_at_Γ_eV": {"r²SCAN+rVV10": 6.24, "PBE0-D3(BJ)": 7.77}}, "before the top": {"distances_Å": {"M–X": 1.62, "M–Y": 3.71, "Y–H": 0.97, "X–H": 2.79}, "Bader_charges": {"M": 3.15, "X": -1.64, "Y": -1.17, "H": 0.62}, "Y's_neighbours_Å": "H 0.97, C 1.42", "gap_at_Γ_eV": {"r²SCAN+rVV10": 5.23, "PBE0-D3(BJ)": 6.96}}, "top": {"distances_Å": {"M–X": 1.93, "M–Y": 1.82, "Y–H": 1.42, "X–H": 1.05}, "Bader_charges": {"M": 3.14, "X": -1.53, "Y": -1.34, "H": 0.66}, "gap_at_Γ_eV": {"r²SCAN+rVV10": 5.28, "PBE0-D3(BJ)": 6.83}}, "products": {"distances_Å": {"M–X": 3.58, "M–Y": 1.64, "Y–H": 2.65, "X–H": 0.97}, "Bader_charges": {"M": 3.14, "X": -1.45, "Y": -1.38, "H": 0.63}, "Y's_neighbours_Å": "C 1.43, Si 1.64", "gap_at_Γ_eV": {"r²SCAN+rVV10": 5.96, "PBE0-D3(BJ)": 7.55}}, "atoms_about_M_at_the_top_Å": "Si(M) 0.00 0.00 0.00; O 1.13 0.94 -0.75; O 0.29 0.36 1.62; O(Y) -1.04 -0.17 -1.49; C 0.40 -1.82 0.09; O(X) -1.49 1.23 0.16; H(H) -1.73 0.86 -0.79; H 1.25 -2.00 0.75; H -0.44 -2.39 0.50; H 0.63 -2.24 -0.89; C -1.47 -1.34 -2.16; Si 2.57 0.58 -1.35; H -1.86 -2.10 -1.46; H -0.64 -1.78 -2.74; Si -2.84 1.42 1.11; O -2.81 0.31 2.29; H -2.27 -1.06 -2.86; H -4.26 0.19 -0.48; O -2.81 2.91 1.73; C -4.28 1.18 -0.01; H -4.31 1.94 -0.80", "rates": {"25 °C": {"log10_prefactor_per_s": 12.3, "log10_rate_once_there_per_s": -20.1, "log10_rate_at_1_bar_per_s": -21.2, "its_range_over_the_methods": [-25.3, -21.0], "free_energy_of_reaction_eV": 0.6}, "400 °C": {"log10_prefactor_per_s": 11.6, "log10_rate_once_there_per_s": -2.7, "log10_rate_at_1_bar_per_s": -7.2, "its_range_over_the_methods": [-9.0, -7.1], "free_energy_of_reaction_eV": 1.19}, "900 °C": {"log10_prefactor_per_s": 11.4, "log10_rate_once_there_per_s": 3.1, "log10_rate_at_1_bar_per_s": -2.3, "its_range_over_the_methods": [-3.3, -2.2], "free_energy_of_reaction_eV": 1.91}}}}, {"cell": 2, "atoms_M_and_X": [8, 46], "chosen_for": "being typical", "outcome": "The path has one saddle.", "over_the_free_gas_and_the_bare_film_eV": {"before the top": {"r²SCAN+rVV10": -0.39, "r²SCAN": -0.19, "rev-vdW-DF2": -0.38, "PBE0-D3(BJ)": -0.37}, "top": {"r²SCAN+rVV10": 1.25, "r²SCAN": 1.53, "rev-vdW-DF2": 1.22, "PBE0-D3(BJ)": 1.33}, "products": {"r²SCAN+rVV10": 0.1, "r²SCAN": 0.36, "rev-vdW-DF2": 0.17, "PBE0-D3(BJ)": 0.17}}, "barrier_eV": {"r²SCAN+rVV10": 1.64, "r²SCAN": 1.72, "rev-vdW-DF2": 1.61, "PBE0-D3(BJ)": 1.7}, "r²SCAN+rVV10": {"zero-point_energies_to_add_eV": {"before the top": 0.03, "top": -0.05, "products": 0.05}, "top's_imaginary_wavenumber_with_the_rest_of_the_film_held_per_cm": 551, "bare_film": {"M's_neighbours_Å": "O 1.62, O 1.63, O 1.63, C 1.84", "X's_neighbours_Å": "Si 1.60, Si 1.62", "angles_at_X_from_M_degrees": [150], "distances_Å": {"M–X": 1.62}, "Bader_charges": {"M": 3.16, "X": -1.64}, "gap_at_Γ_eV": {"r²SCAN+rVV10": 6.22, "PBE0-D3(BJ)": 7.7}}, "before the top": {"distances_Å": {"M–X": 1.64, "M–Y": 3.98, "Y–H": 0.97, "X–H": 2.48}, "Bader_charges": {"M": 3.15, "X": -1.64, "Y": -1.17, "H": 0.61}, "Y's_neighbours_Å": "H 0.97, C 1.43", "gap_at_Γ_eV": {"r²SCAN+rVV10": 5.47, "PBE0-D3(BJ)": 7.17}}, "top": {"distances_Å": {"M–X": 1.97, "M–Y": 1.82, "Y–H": 1.12, "X–H": 1.29}, "Bader_charges": {"M": 3.16, "X": -1.55, "Y": -1.33, "H": 0.66}, "gap_at_Γ_eV": {"r²SCAN+rVV10": 5.54, "PBE0-D3(BJ)": 6.96}}, "products": {"distances_Å": {"M–X": 3.31, "M–Y": 1.65, "Y–H": 1.6, "X–H": 0.98}, "Bader_charges": {"M": 3.14, "X": -1.5, "Y": -1.38, "H": 0.68}, "Y's_neighbours_Å": "C 1.44, Si 1.65", "gap_at_Γ_eV": {"r²SCAN+rVV10": 6.07, "PBE0-D3(BJ)": 7.57}}, "atoms_about_M_at_the_top_Å": "Si(M) 0.00 0.00 0.00; O -0.77 1.25 -0.74; O 0.37 -1.29 -0.96; O(Y) -0.32 -0.16 1.79; C 1.72 0.69 0.29; O(X) -1.77 -0.82 0.31; H(H) -1.35 -0.50 1.48; H 2.26 0.78 -0.66; H 1.70 1.69 0.73; H 2.33 0.05 0.94; C -0.03 0.82 2.80; H -0.31 1.83 2.47; H 1.03 0.77 3.02; Si -2.83 -1.98 0.05; H -0.61 0.55 3.69; O -2.21 -3.17 -0.85; O -4.13 -1.39 -0.71; O -3.27 -2.61 1.48", "rates": {"25 °C": {"log10_prefactor_per_s": 12.9, "log10_rate_once_there_per_s": -14.8, "log10_rate_at_1_bar_per_s": -16.0, "its_range_over_the_methods": [-20.7, -15.6], "free_energy_of_reaction_eV": 0.65}, "400 °C": {"log10_prefactor_per_s": 12.0, "log10_rate_once_there_per_s": -0.3, "log10_rate_at_1_bar_per_s": -4.5, "its_range_over_the_methods": [-6.6, -4.3], "free_energy_of_reaction_eV": 1.26}, "900 °C": {"log10_prefactor_per_s": 11.7, "log10_rate_once_there_per_s": 4.7, "log10_rate_at_1_bar_per_s": -0.3, "its_range_over_the_methods": [-1.5, -0.2], "free_energy_of_reaction_eV": 2.03}}}}, {"cell": 2, "atoms_M_and_X": [21, 69], "chosen_for": "being typical", "outcome": "The path has 2 saddles. With the rest of the film held, the reacting atoms have no unstable vibration at the top, so their softest stands in for it, and any rate is rougher.", "over_the_free_gas_and_the_bare_film_eV": {"before the top": {"r²SCAN+rVV10": -0.52, "r²SCAN": -0.28, "rev-vdW-DF2": -0.47, "PBE0-D3(BJ)": -0.49}, "top": {"r²SCAN+rVV10": 1.22, "r²SCAN": 1.55, "rev-vdW-DF2": 1.23, "PBE0-D3(BJ)": 1.33}, "products": {"r²SCAN+rVV10": 0.07, "r²SCAN": 0.29, "rev-vdW-DF2": 0.14, "PBE0-D3(BJ)": 0.13}}, "barrier_eV": {"r²SCAN+rVV10": 1.75, "r²SCAN": 1.83, "rev-vdW-DF2": 1.7, "PBE0-D3(BJ)": 1.81}, "r²SCAN+rVV10": {"zero-point_energies_to_add_eV": {"before the top": 0.04, "top": 0.04, "products": 0.05}, "each_step's_start,_saddle_and_end_over_the_path's_start,_at_the_search's_settings,_eV": [[0.0, 1.74, 1.7], [1.7, 1.75, 0.62]], "bare_film": {"M's_neighbours_Å": "O 1.61, O 1.61, O 1.61, O 1.62", "X's_neighbours_Å": "Si 1.61, Si 1.62", "angles_at_X_from_M_degrees": [143], "distances_Å": {"M–X": 1.61}, "Bader_charges": {"M": 3.27, "X": -1.64}, "gap_at_Γ_eV": {"r²SCAN+rVV10": 6.22, "PBE0-D3(BJ)": 7.7}}, "before the top": {"distances_Å": {"M–X": 1.6, "M–Y": 3.54, "Y–H": 0.97, "X–H": 3.12}, "Bader_charges": {"M": 3.27, "X": -1.64, "Y": -1.19, "H": 0.62}, "Y's_neighbours_Å": "H 0.97, C 1.43", "gap_at_Γ_eV": {"r²SCAN+rVV10": 5.42, "PBE0-D3(BJ)": 7.1}}, "top": {"distances_Å": {"M–X": 2.05, "M–Y": 1.7, "Y–H": 2.28, "X–H": 0.97}, "Bader_charges": {"M": 3.26, "X": -1.44, "Y": -1.38, "H": 0.64}, "gap_at_Γ_eV": {"r²SCAN+rVV10": 5.43, "PBE0-D3(BJ)": 7.04}}, "products": {"distances_Å": {"M–X": 3.31, "M–Y": 1.63, "Y–H": 1.84, "X–H": 0.97}, "Bader_charges": {"M": 3.26, "X": -1.48, "Y": -1.4, "H": 0.66}, "Y's_neighbours_Å": "C 1.43, Si 1.63", "gap_at_Γ_eV": {"r²SCAN+rVV10": 6.15, "PBE0-D3(BJ)": 7.63}}, "atoms_about_M_at_the_top_Å": "Si(M) 0.00 0.00 0.00; O 1.39 0.01 0.86; O -0.17 -1.27 -1.07; O -1.08 -0.62 1.12; O(Y) 0.38 1.13 -1.20; O(X) -0.85 1.74 0.67; H(H) -0.09 2.34 0.68; C 1.44 0.87 -2.11; H 1.34 -0.12 -2.58; Si -0.92 -1.83 2.17; H 2.41 0.92 -1.60; Si -2.12 2.40 -0.24; O -3.02 1.14 -0.70; H 1.41 1.64 -2.89; H -1.08 2.77 -2.42; C -1.50 3.40 -1.64; H -0.71 4.08 -1.31; O -2.93 3.31 0.83", "rates": {"25 °C": {"log10_prefactor_per_s": 11.5, "log10_rate_once_there_per_s": -18.1, "log10_rate_at_1_bar_per_s": -18.2, "its_range_over_the_methods": [-23.1, -17.9], "free_energy_of_reaction_eV": 0.63}, "400 °C": {"log10_prefactor_per_s": 11.3, "log10_rate_once_there_per_s": -1.8, "log10_rate_at_1_bar_per_s": -5.7, "its_range_over_the_methods": [-8.1, -5.7], "free_energy_of_reaction_eV": 1.26}, "900 °C": {"log10_prefactor_per_s": 11.3, "log10_rate_once_there_per_s": 3.8, "log10_rate_at_1_bar_per_s": -1.3, "its_range_over_the_methods": [-2.7, -1.3], "free_energy_of_reaction_eV": 2.04}}}}, {"cell": 3, "atoms_M_and_X": [1, 77], "chosen_for": "a low top", "outcome": "The path has one saddle. The barrier counts from another minimum of the molecule's, which lies 0.02 eV under the path's start.", "over_the_free_gas_and_the_bare_film_eV": {"before the top": {"r²SCAN+rVV10": -0.46, "r²SCAN": -0.25, "rev-vdW-DF2": -0.38, "PBE0-D3(BJ)": -0.43}, "top": {"r²SCAN+rVV10": 0.83, "r²SCAN": 1.1, "rev-vdW-DF2": 0.83, "PBE0-D3(BJ)": 0.94}, "products": {"r²SCAN+rVV10": -0.37, "r²SCAN": -0.19, "rev-vdW-DF2": -0.33, "PBE0-D3(BJ)": -0.33}}, "barrier_eV": {"r²SCAN+rVV10": 1.29, "r²SCAN": 1.35, "rev-vdW-DF2": 1.21, "PBE0-D3(BJ)": 1.38}, "r²SCAN+rVV10": {"zero-point_energies_to_add_eV": {"before the top": 0.04, "top": -0.03, "products": 0.05}, "top's_imaginary_wavenumber_with_the_rest_of_the_film_held_per_cm": 399, "bare_film": {"M's_neighbours_Å": "O 1.63, O 1.64, O 1.64, C 1.83", "X's_neighbours_Å": "Si 1.63, Si 1.64", "angles_at_X_from_M_degrees": [128], "distances_Å": {"M–X": 1.64}, "Bader_charges": {"M": 3.14, "X": -1.64}, "gap_at_Γ_eV": {"r²SCAN+rVV10": 6.33, "PBE0-D3(BJ)": 7.82}}, "before the top": {"distances_Å": {"M–X": 1.65, "M–Y": 4.23, "Y–H": 0.97, "X–H": 4.1}, "Bader_charges": {"M": 3.14, "X": -1.64, "Y": -1.17, "H": 0.62}, "Y's_neighbours_Å": "H 0.97, C 1.42", "gap_at_Γ_eV": {"r²SCAN+rVV10": 5.18, "PBE0-D3(BJ)": 6.89}}, "top": {"distances_Å": {"M–X": 2.05, "M–Y": 1.79, "Y–H": 1.07, "X–H": 1.39}, "Bader_charges": {"M": 3.16, "X": -1.56, "Y": -1.36, "H": 0.67}, "gap_at_Γ_eV": {"r²SCAN+rVV10": 6.07, "PBE0-D3(BJ)": 7.57}}, "products": {"distances_Å": {"M–X": 3.33, "M–Y": 1.65, "Y–H": 1.68, "X–H": 0.98}, "Bader_charges": {"M": 3.14, "X": -1.5, "Y": -1.39, "H": 0.67}, "Y's_neighbours_Å": "C 1.44, Si 1.65", "gap_at_Γ_eV": {"r²SCAN+rVV10": 6.28, "PBE0-D3(BJ)": 7.78}}, "atoms_about_M_at_the_top_Å": "Si(M) 0.00 0.00 0.00; O 1.24 0.61 0.87; O -0.23 -1.62 0.16; O(Y) -1.40 1.03 -0.40; C 0.74 0.06 -1.72; O(X) -1.19 0.31 1.64; H(H) -1.82 0.94 0.58; H 1.69 -0.49 -1.69; H 0.97 1.09 -2.03; H 0.12 -0.41 -2.49; C -2.05 1.51 -1.60; H -1.41 1.25 -2.44; Si -1.68 -0.72 2.77; O -0.71 -2.04 2.73; H -3.02 1.03 -1.69; H -2.14 2.59 -1.53; H -2.01 3.48 1.41; O -3.20 -1.24 2.54; O -1.60 -0.08 4.27", "rates": {"25 °C": {"log10_prefactor_per_s": 13.0, "log10_rate_once_there_per_s": -8.7, "log10_rate_at_1_bar_per_s": -9.4, "its_range_over_the_methods": [-13.7, -9.2], "free_energy_of_reaction_eV": 0.18}, "400 °C": {"log10_prefactor_per_s": 12.3, "log10_rate_once_there_per_s": 2.7, "log10_rate_at_1_bar_per_s": -1.4, "its_range_over_the_methods": [-3.4, -1.4], "free_energy_of_reaction_eV": 0.8}, "900 °C": {"log10_prefactor_per_s": 12.1, "log10_rate_once_there_per_s": 6.6, "log10_rate_at_1_bar_per_s": 1.5, "its_range_over_the_methods": [0.3, 1.5], "free_energy_of_reaction_eV": 1.57}}}}, {"cell": 3, "atoms_M_and_X": [18, 83], "chosen_for": "low products", "outcome": "The path has 2 saddles. The barrier counts from another minimum of the molecule's, which lies 0.03 eV under the path's start. The products' lowest form is 0.13 eV under the path's own end.", "over_the_free_gas_and_the_bare_film_eV": {"before the top": {"r²SCAN+rVV10": -0.39, "r²SCAN": -0.23, "rev-vdW-DF2": -0.38, "PBE0-D3(BJ)": -0.4}, "top": {"r²SCAN+rVV10": 1.13, "r²SCAN": 1.33, "rev-vdW-DF2": 1.08, "PBE0-D3(BJ)": 1.2}, "products": {"r²SCAN+rVV10": -0.44, "r²SCAN": -0.25, "rev-vdW-DF2": -0.45, "PBE0-D3(BJ)": -0.45}}, "barrier_eV": {"r²SCAN+rVV10": 1.52, "r²SCAN": 1.56, "rev-vdW-DF2": 1.46, "PBE0-D3(BJ)": 1.6}, "r²SCAN+rVV10": {"zero-point_energies_to_add_eV": {"before the top": 0.04, "top": -0.04, "products": 0.05}, "top's_imaginary_wavenumber_with_the_rest_of_the_film_held_per_cm": 229, "each_step's_start,_saddle_and_end_over_the_path's_start,_at_the_search's_settings,_eV": [[0.0, 1.44, 1.39], [1.39, 1.43, 0.02]], "bare_film": {"M's_neighbours_Å": "O 1.63, O 1.63, O 1.63, C 1.83", "X's_neighbours_Å": "Si 1.61, Si 1.63", "angles_at_X_from_M_degrees": [138], "distances_Å": {"M–X": 1.63}, "Bader_charges": {"M": 3.16, "X": -1.64}, "gap_at_Γ_eV": {"r²SCAN+rVV10": 6.33, "PBE0-D3(BJ)": 7.82}}, "before the top": {"distances_Å": {"M–X": 1.64, "M–Y": 5.33, "Y–H": 0.97, "X–H": 4.97}, "Bader_charges": {"M": 3.16, "X": -1.64, "Y": -1.15, "H": 0.6}, "Y's_neighbours_Å": "H 0.97, C 1.42", "gap_at_Γ_eV": {"r²SCAN+rVV10": 5.03, "PBE0-D3(BJ)": 6.79}}, "top": {"distances_Å": {"M–X": 1.84, "M–Y": 1.83, "Y–H": 1.41, "X–H": 1.07}, "Bader_charges": {"M": 3.15, "X": -1.55, "Y": -1.35, "H": 0.67}, "gap_at_Γ_eV": {"r²SCAN+rVV10": 5.41, "PBE0-D3(BJ)": 7.03}}, "products": {"distances_Å": {"M–X": 3.7, "M–Y": 1.65, "Y–H": 1.73, "X–H": 0.98}, "Bader_charges": {"M": 3.14, "X": -1.48, "Y": -1.39, "H": 0.66}, "Y's_neighbours_Å": "C 1.43, Si 1.65", "gap_at_Γ_eV": {"r²SCAN+rVV10": 6.28, "PBE0-D3(BJ)": 7.8}}, "atoms_about_M_at_the_top_Å": "Si(M) 0.00 0.00 0.00; O -0.91 1.37 -0.22; O -0.72 -0.50 1.46; O(Y) 0.47 -0.09 -1.76; O(X) -0.66 -1.58 -0.69; C 1.75 0.18 0.59; H(H) -0.33 -1.24 -1.65; H 2.20 -0.82 0.62; H 2.36 0.78 -0.09; H 1.82 0.59 1.60; C 0.71 1.02 -2.61; H 1.39 1.73 -2.12; Si -1.83 -2.66 -0.25; H -0.22 1.55 -2.85; H 1.58 -2.64 -1.83; O -3.18 -1.94 0.21; H 1.18 0.66 -3.53; O -1.24 -3.59 0.93; O -2.08 -3.52 -1.58", "rates": {"25 °C": {"log10_prefactor_per_s": 12.5, "log10_rate_once_there_per_s": -13.1, "log10_rate_at_1_bar_per_s": -14.5, "its_range_over_the_methods": [-17.9, -13.6], "free_energy_of_reaction_eV": 0.1}, "400 °C": {"log10_prefactor_per_s": 11.7, "log10_rate_once_there_per_s": 0.3, "log10_rate_at_1_bar_per_s": -4.0, "its_range_over_the_methods": [-5.5, -3.6], "free_energy_of_reaction_eV": 0.7}, "900 °C": {"log10_prefactor_per_s": 11.4, "log10_rate_once_there_per_s": 4.9, "log10_rate_at_1_bar_per_s": -0.2, "its_range_over_the_methods": [-1.1, 0.0], "free_energy_of_reaction_eV": 1.45}}}, "doubts": ["Some of these results are doubtful; see the notes after them."], "notes_on_the_results": {"doubts": ["The path's stretches weren't all joined by saddles' own descents, so it may have a further hump."]}}], "run_times": ["r²SCAN+rVV10 relaxation of the film alone, in VASP, 3 runs (144 atoms): 348 to 541 s each on 16 vCPUs (AMD EPYC).", "a search for the reaction's paths with the learned potential PET-MAD and D3(BJ), 3 runs (150 atoms): 5,479 to 6,439 s each on 8 vCPUs (Intel Xeon).", "r²SCAN+rVV10 search for the saddle and its two sides, in VASP, with the learned potential PET-MAD choosing the steps, 6 runs (150 atoms): 2,652 to 9,602 s each on 16 vCPUs (AMD EPYC, Intel Xeon).", "r²SCAN+rVV10 relaxation of the products, in VASP, with the learned potential PET-MAD choosing the steps, 6 runs (150 atoms): 443 to 1,240 s each on 16 vCPUs (AMD EPYC, Intel Xeon).", "r²SCAN+rVV10 relaxation of the film once the gas is taken out, in VASP, with the learned potential PET-MAD choosing the steps, 7 runs (144 atoms): 330 to 766 s each on 16 vCPUs (AMD EPYC).", "a search for the molecule's other poses with the learned potential PET-MAD and D3(BJ), 6 runs (150 atoms): 101 to 257 s each on 4 vCPUs (AMD EPYC, Intel Xeon).", "r²SCAN+rVV10 relaxation of the intact molecule, in VASP, with the learned potential PET-MAD choosing the steps (150 atoms): 570 s on 16 vCPUs (Intel Xeon).", "single points in r²SCAN+rVV10, then rev-vdW-DF2, then r²SCAN, then PBE0-D3(BJ), in VASP, 22 runs (6 to 150 atoms): 226 to 2,861 s each on 16 vCPUs (AMD EPYC, Intel Xeon).", "r²SCAN+rVV10 vibrations of the reacting atoms, by finite differences, in VASP, 24 runs (144 to 150 atoms): 725 to 5,519 s each on 16 vCPUs (AMD EPYC, Intel Xeon).", "r²SCAN+rVV10 single points with no spin, opposed spins and as a triplet, in VASP, 12 runs (150 atoms): 910 to 3,071 s each on 16 vCPUs (AMD EPYC, Intel Xeon).", "r²SCAN+rVV10 relaxation and vibrations of the free gas, in VASP (6 atoms): 964 s on 16 vCPUs (AMD EPYC)."]}